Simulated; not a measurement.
{"formula": "Mg2AsN3", "space_group": "Cmc2_1", "property": "phonon spectrum", "method": {"name": "harmonic phonons by finite displacements in r²SCAN", "program": "The DFT code for the forces and phonopy 4.13 for the interpolation, with our own scripts for the force constants and sums", "known_error": "In our tests of r²SCAN on insulators without moments, the highest optical frequency at Γ, without any longitudinal shift, was typically 1.3% from the measured one (91 crystals) and the entropy at 298 K 1.2% (62), with nine in ten within about 6 and 4%, but one soft polar mode was 30% too low."}, "notes": ["The force constants are from frozen waves at 8 distinct wavevectors, on a superlattice that is at least 11 Å across.", "The LO–TO splitting is from Born charges and ε∞ found by perturbation theory with r²SCAN.", "The optical frequencies at Γ are without the shift of the longitudinal modes.", "The sums over the modes are given whether or not the crystal survives to each temperature, and leave out anharmonicity and thermal expansion.", "An instability between the calculated wavevectors could be missed, as could a weak one to a uniform strain.", "The Debye temperature is that of a Debye spectrum with the same mean frequency, and can lie far from the usual one, which rests on the sound waves.", "The dispersion's lines are in the reciprocal axes of the conventional cell, and run from Γ up to the wave that doubles the primitive cell. A point with * is interpolated, which is least sure for the lowest branches, and can make a real mode imaginary. At ζ = 0 the longitudinal modes have their shift for that direction.", "Wavevectors q are in the reciprocal axes of the conventional cell.", "The remaining notes are on the crystal's structure and ground state.", "The gap in r²SCAN is typically 20 to 30% too narrow, by our tests."], "structure": {"cell": {"a": 9.93, "b": 5.745, "c": 5.036}, "sites": [["Mg", "8b", 0.1661, 0.163, 0], ["As", "4a", 0, 0.3334, 0.5005], ["N", "4a", 0, 0.3675, 0.8674], ["N", "8b", 0.1494, 0.1884, 0.4138]], "relaxed_in": "r²SCAN", "starting_structure": "a calculated one, made by putting other elements into a structure from the Materials Project or the Crystallography Open Database and relaxing it with the learned potential PET-OMat"}, "values": {"has_imaginary_modes": false, "highest_frequency_cm-1": 915, "optical_frequencies_at_gamma_cm-1": [190, 195, 264, 273, 279, 280, 281, 287, 336, 339, 349, 355, 364, 370, 386, 435, 448, 455, 475, 498, 511, 512, 536, 544, 547, 578, 647, 722, 723, 805, 806, 816, 838], "highest_longitudinal_frequency_at_gamma_cm-1": 915, "frequencies_at_zone_boundary_cm-1": {"q = (0, 0, 1/2)": [123, 123, 140, 140, 144, 144, 182, 182, 266, 266, 328, 328, 335, 335, 401, 401, 407, 407, 421, 421, 511, 511, 526, 526, 529, 529, 556, 556, 642, 642, 750, 750, 805, 805, 829, 829], "q = (1, 0, 0)": [127, 136, 137, 187, 200, 210, 241, 246, 267, 283, 297, 319, 324, 325, 357, 361, 384, 390, 431, 441, 475, 488, 488, 506, 526, 531, 559, 578, 601, 653, 722, 733, 795, 818, 875, 882], "q = (1/2, 1/2, 0)": [128, 145, 156, 169, 179, 220, 234, 248, 264, 277, 280, 315, 328, 335, 354, 359, 382, 392, 434, 462, 467, 477, 487, 501, 524, 558, 559, 580, 582, 672, 725, 767, 810, 828, 834, 866], "q = (1, 0, 1/2)": [148, 148, 168, 168, 200, 200, 212, 212, 234, 234, 250, 250, 321, 321, 360, 360, 428, 428, 450, 450, 502, 502, 508, 508, 561, 561, 569, 569, 634, 634, 725, 725, 831, 831, 841, 841], "q = (1/2, 1/2, 1/2)": [152, 152, 158, 158, 196, 196, 222, 222, 231, 231, 264, 264, 298, 298, 381, 381, 420, 420, 462, 462, 493, 493, 501, 501, 547, 547, 578, 578, 640, 640, 744, 744, 814, 814, 839, 839]}, "dispersion_cm-1": {"(ζ, 0, 0)": {"ζ = 0": [0, 0, 0, 190, 195, 264, 273, 279, 280, 281, 287, 339, 341, 349, 355, 365, 370, 386, 435, 448, 462, 475, 498, 511, 512, 544, 547, 578, 606, 647, 722, 723, 805, 816, 838, 915], "ζ = 1/2*": [68, 79, 131, 197, 215, 229, 243, 252, 263, 288, 310, 313, 322, 337, 362, 374, 380, 381, 436, 438, 474, 486, 492, 506, 524, 539, 551, 576, 606, 650, 722, 727, 802, 817, 850, 905], "ζ = 1": [127, 136, 137, 187, 200, 210, 241, 246, 267, 283, 297, 319, 324, 325, 357, 361, 384, 390, 431, 441, 475, 488, 488, 506, 526, 531, 559, 578, 601, 653, 722, 733, 795, 818, 875, 882]}, "(0, ζ, 0)": {"ζ = 0": [0, 0, 0, 190, 195, 264, 273, 279, 280, 281, 287, 336, 339, 349, 362, 364, 370, 387, 435, 448, 455, 475, 498, 511, 514, 536, 544, 578, 597, 674, 722, 795, 805, 806, 838, 856], "ζ = 1/2*": [107, 139, 149, 170, 199, 213, 219, 234, 270, 289, 310, 318, 327, 329, 353, 360, 383, 389, 429, 454, 470, 471, 494, 495, 521, 559, 568, 571, 585, 672, 725, 783, 797, 824, 844, 859], "ζ = 1": [127, 136, 137, 187, 200, 210, 241, 246, 267, 283, 297, 319, 324, 325, 357, 361, 384, 390, 431, 441, 475, 488, 488, 506, 526, 531, 559, 578, 601, 653, 722, 733, 795, 818, 875, 882]}, "(0, 0, ζ)": {"ζ = 0": [0, 0, 0, 190, 195, 267, 273, 279, 280, 281, 287, 336, 339, 355, 357, 364, 370, 386, 435, 455, 475, 498, 511, 512, 512, 536, 547, 567, 644, 647, 723, 781, 805, 806, 816, 851], "ζ = 1/4*": [76, 84, 125, 176, 182, 194, 198, 232, 235, 295, 302, 346, 354, 361, 383, 383, 387, 388, 426, 435, 498, 505, 516, 517, 522, 536, 551, 564, 644, 645, 729, 773, 805, 805, 819, 844], "ζ = 1/2": [123, 123, 140, 140, 144, 144, 182, 182, 266, 266, 328, 328, 335, 335, 401, 401, 407, 407, 421, 421, 511, 511, 526, 526, 529, 529, 556, 556, 642, 642, 750, 750, 805, 805, 829, 829]}}, "density_of_states": {"bin_width_cm-1": 50, "percent_of_modes": [0, 1, 5, 8, 9, 8, 7, 8, 7, 9, 8, 8, 3, 2, 4, 2, 9, 2, 0]}, "mean_frequency_cm-1": 441, "mean_frequency_by_element_cm-1": {"Mg": 328, "As": 304, "N": 562}, "debye_temperature_of_the_mean_frequency_K": 846, "widest_gap_cm-1": 47, "branch_groups": [{"branches": 30, "range_cm-1": [0, 674], "kinetic_energy_percent": {"N": 42, "Mg": 40, "As": 18}}, {"branches": 6, "range_cm-1": [721, 915], "kinetic_energy_percent": {"N": 90}}], "zero_point_energy_meV_per_atom": 82.0, "vibrational_free_energy_meV_per_atom": {"50 K": 82, "100 K": 81, "200 K": 76, "298 K": 64, "600 K": -4, "1000 K": -149}, "vibrational_entropy_J_per_K_mol_atoms": {"50 K": 0.4, "100 K": 2.4, "200 K": 8.4, "298 K": 14.3, "600 K": 28.4, "1000 K": 40.3}, "isochoric_heat_capacity_J_per_K_mol_atoms": {"50 K": 1.2, "100 K": 5.1, "200 K": 12.5, "298 K": 17.1, "600 K": 22.4, "1000 K": 24.0}, "isochoric_specific_heat_at_298_K_J_per_g_K": 0.621, "mean_on_site_force_constant_N_per_m": {"Mg": 175, "As": 578, "N": 294}, "rms_displacement_along_one_axis_at_298_K_Å": {"Mg": 0.075, "As": 0.055, "N": 0.071}, "rms_displacement_along_one_axis_at_0_K_Å": {"Mg": 0.05, "As": 0.032, "N": 0.052}, "rms_displacement_by_axis_at_298_K_Å": {"Mg": {"a": 0.07, "b": 0.07, "c": 0.082}, "As": {"a": 0.056, "b": 0.054, "c": 0.055}, "N": {"a": 0.07, "b": 0.068, "c": 0.075}}}, "ground_state": {"method": "r²SCAN", "program": "dft", "energy_above_hull_meV_per_atom": 0, "magnetic_order": "none"}, "notes_on_the_results": {"notes": ["The zone's boundary is listed only where a wave doubles the cell. The softest mode there has 59% of its kinetic energy on Mg and 34% on N. Mg moves furthest."]}, "run_times": {"this_property": ["r²SCAN single point, 23 runs (12 atoms, 128 k-points): 14 to 28 s each on 4 vCPUs (AMD EPYC), summing to 7.5 min.", "r²SCAN single point, 105 runs: from 9 s (24 atoms, 64 k-points) to 43 s (48 atoms, 32 k-points) on 16 vCPUs, summing to 34 min.", "r²SCAN DFPT permittivity and Born charges with their ground state (12 atoms, 72 k-points, further k-points of its own for the field's response): 10 s on 16 vCPUs (AMD EPYC).", "phonopy, phonon spectrum and thermal properties from given force constants (12 atoms): 5 s on 4 vCPUs (AMD EPYC).", "phonopy, phonon density of states from given force constants (12 atoms): 3 s on 4 vCPUs (AMD EPYC).", "phonopy, phonon dispersion from given force constants (12 atoms): 3 s on 4 vCPUs (AMD EPYC).", "Together these used 9.5 vCPU-hours."]}}